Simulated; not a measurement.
{"formula": "NdZn3", "space_group": "Pnma", "property": "relaxed structure and formation energy", "method": {"name": "r²SCAN", "program": "our DFT code", "known_error": "On compounds of trivalent lanthanides with 4f in the core in our tests, it missed measured volumes by 1.5% and five formation enthalpies by 0.1 eV per atom on average. Its competing phases and elements may have used one too. Put on one zero, their energies agreed within 0.13 meV per atom in nine of ten, but about one magnetic run in fifty ended in another state."}, "notes": ["The hull is built from a list of measured and predicted phases of these elements, in the same method. Most of those were relaxed by a learned potential and then loosely by DFT, which in a few left the potential's cell as it was.", "The states at the Fermi level are averaged over about 0.1 eV.", "A label such as Zn1 counts that element's sites, in the structure's order.", "The formation energy is relative to double hcp Nd and hcp Zn.", "Nd is calculated as trivalent, with its 4f electrons held in the core, so their moment and levels are left out. Its PAW file is pslibrary's, regenerated with an added f projector that was set by agreement with VASP.", "Holding 4f in the core leaves false steps in formation energy from one lanthanide to the next. The energy above the hull mostly cancels these steps. A frozen 4f shell overstates the lanthanides' contraction."], "structure": {"cell": {"a": 6.705, "b": 4.494, "c": 10.226}, "sites": [["Nd", "4c", 0.2203, 0.25, 0.1531], ["Zn", "4c", 0.0907, 0.25, 0.8521], ["Zn", "4c", 0.2698, 0.25, 0.4515], ["Zn", "4c", 0.4648, 0.25, 0.8898]], "relaxed_in": "r²SCAN", "before_relaxation": {"source": "a calculated one from the Materials Project", "space_group": "Pnma", "cell": {"a": 6.727, "b": 4.495, "c": 10.197}, "sites": [["Nd", "4c", 0.2183, 0.25, 0.1554], ["Zn", "4c", 0.0905, 0.25, 0.8523], ["Zn", "4c", 0.2741, 0.25, 0.4532], ["Zn", "4c", 0.4658, 0.25, 0.8919]]}}, "values": {"formation_energy_eV_per_atom": -0.379, "energy_above_hull_meV_per_atom": 9, "band_gap_eV": 0.0, "states_at_fermi_level_per_eV_per_atom": 0.56, "unenhanced_sommerfeld_coefficient_mJ_per_K2_per_mol_of_atoms": 1.32, "density_g_per_cm3": 7.34, "volume_Å3_per_atom": 19.26, "magnetic_order_without_4f_moments": "none", "dimensions_of_bonding": 3, "is_polar": false, "nearest_neighbours_Å": {"Zn–Zn": 2.54, "Nd–Zn": 3.05}, "neighbours": {"Nd": "15 Zn at 3.05 to 3.84 Å and 2 Nd at 3.89 Å", "Zn1": "5 Zn at 2.54 to 2.94 Å and 5 Nd (2 at 3.07, 1 at 3.20 and 2 at 3.29 Å)", "Zn2": "6 Zn at 2.61 to 2.94 Å and 4 Nd (2 at 3.05, 1 at 3.07 and 1 at 3.20 Å)", "Zn3": "7 Zn (5 at 2.54 to 2.81 and 2 at 3.22 Å) and 5 Nd (2 at 3.11, 1 at 3.15 and 2 at 3.53 Å)"}, "lowest_mixture_of_other_formulas": [{"formula": "NdZn4", "space_group": "Cmcm", "share_of_atoms": 0.625, "formation_energy_eV_per_atom": -0.375, "structure_is_by_analogy": true}, {"formula": "NdZn2", "space_group": "Imma", "share_of_atoms": 0.375, "formation_energy_eV_per_atom": -0.409, "structure_is_from": "the Materials Project"}], "energy_above_that_mixture_meV_per_atom": 9}, "notes_on_the_results": {"notes": ["DFT reaches this structure both by itself and after a learned potential has taken the relaxation's first steps. No distortion of lower symmetry was looked for, except any that an order of spins or orbitals brings, so the crystal may be unstable against one.", "Another structure of this formula, one built by analogy with a form of CeZn₃, in space group Cmcm, lies 3 meV per atom above the crystal, which counts as a tie, and has nearly the same volume.", "The relaxed crystal is itself among the listed phases, one from the Materials Project, and the Materials Project or the COD lists a sample in its space group.", "No lower state came from starting with parallel or opposed spins."]}, "run_times": {"relaxation_and_ground_state": ["The learned potential PET-OMat, first guess at the structure, which DFT may not use (16 atoms): 9 s on 4 vCPUs (Intel Xeon).", "Our DFT code, r²SCAN single point, 4 runs (16 atoms): from 14 s (120 k-points, light settings) to 45 s (36 k-points, spin-polarised) on 4 vCPUs (AMD EPYC), summing to 1.9 min.", "Our DFT code, r²SCAN single point, 9 runs: from 13 s (16 atoms, 120 k-points, spin-polarised, light settings) to 31 s (32 atoms, 60 k-points, spin-polarised, light settings) on 16 vCPUs (AMD EPYC), summing to 3.0 min.", "Our DFT code, r²SCAN relaxation, 2 runs (16 atoms): 11 s (48 k-points, 4 steps) and 20 s (120 k-points, 7 steps) on 16 vCPUs (AMD EPYC).", "Our DFT code, r²SCAN single point with band energies (16 atoms, 144 k-points, bands at 162 k-points): 20 s on 16 vCPUs (AMD EPYC).", "Together these used 69 vCPU-minutes."]}}